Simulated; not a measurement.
{"material": "Li(110) on B-ended TiB₂(0001) (aluminium diboride structure)", "family": "metal films on borides", "design": {"metal": "Li(110)", "substrate": "TiB2(0001):B"}, "interface": "Li(110) on B-ended TiB₂(0001) (aluminium diboride structure)", "metal_structure": "bcc", "model": "A clean film on a clean face, at 0 K. It is strained to a common cell with at least six of its atoms to a layer, and never to a smaller one or a multiple of that, even where the two lattices match, so it usually meets the face at many different sites. The work of adhesion is the work to part them, or twice the metal's surface energy if that is less. The contact angle follows from it by the Young–Dupré equation.", "method": "r²SCAN+rVV10 with PAW at 450 eV, in the DFT code. The learned potential PET-MAD searched for the face's reconstruction and the film's placing, and DFT relaxed the lowest that it found, with the ceramic's lower half held and the film's outer layers rigid. There is no dipole correction. Each material's crystal and surface energy, and an insulator's band edges, were calculated once beforehand, and aren't among this design's timed runs.", "check_against_measurements": {"summary": "The work of adhesion was compared with published wetting, mostly read at second hand (Samsonov 1973, Passerone 2006 and 2007, and others). Nearly all is of liquid drops, whose works were divided by 0.78, the median ratio of the liquids' measured tensions to the calculated surface energies. On 18 pairs, changes were 1.21 J/m² off, against 1.36 for predicting none. All 18 were calculated to wet fully, though 13 were measured at over 90°, perhaps on oxidised faces. Each value is then twice the metal's surface energy, whatever the substrate. With one disputed pair, Cu on TiB₂, the method is no better than predicting no change. The height is unchecked. Those pairs are all on TiB₂, ZrB₂ and HfB₂, so the other borides are unchecked, as are films of Sb, Bi and compounds.", "properties": {"work of adhesion": {"bar": "missed, with an error in a change of 1.21 J/m² where at most 0.45 was allowed, and 55% of signs right where 80% were needed", "least_change_taken_as_resolved": "1.3 J/m²"}}}, "caution": "Some of these results are doubtful; see the notes after them.", "work_of_adhesion_J_per_m2": 1.1, "work_to_part_J_per_m2": 4.48, "work_to_part_before_sides_relax_J_per_m2": 4.88, "work_to_part_by_PET_MAD_J_per_m2": 3.71, "contact_angle_degrees": 0, "metal_surface_energy_J_per_m2": 0.55, "ceramic_surface_energy_mean_of_both_faces_J_per_m2": 4.68, "first_layer_above_highest_ceramic_atom_angstrom": 1.48, "first_layer_to_nearest_ceramic_atom": {"Li–Ti": {"least_angstrom": 3.04, "mean_angstrom": 3.06}, "Li–B": {"least_angstrom": 2.27, "mean_angstrom": 2.28}}, "area_angstrom2": 79.1, "film_principal_strains": [0.0656, -0.0333], "angle_as_laid_between_film_shortest_in_plane_bond_and_face_shortest_repeat_degrees": 23.4, "k_mesh": [4, 2, 1], "structure_relaxed_by_PET_MAD": {"cell_angstrom": [[-6.045, 0.0, 0.0], [-1.511, -13.088, 0.0], [0.0, 0.0, 28.295]], "elements": ["Ti", "Ti", "Ti", "Ti", "Ti", "Ti", "Ti", "Ti", "Ti", "Ti", "B", "B", "B", "B", "B", "B", "B", "B", "B", "B", "B", "B", "B", "B", "B", "B", "B", "B", "B", "B", "Ti", "Ti", "Ti", "Ti", "Ti", "Ti", "Ti", "Ti", "Ti", "Ti", "B", "B", "B", "B", "B", "B", "B", "B", "B", "B", "B", "B", "B", "B", "B", "B", "B", "B", "B", "B", "Ti", "Ti", "Ti", "Ti", "Ti", "Ti", "Ti", "Ti", "Ti", "Ti", "B", "B", "B", "B", "B", "B", "B", "B", "B", "B", "B", "B", "B", "B", "B", "B", "B", "B", "B", "B", "Li", "Li", "Li", "Li", "Li", "Li", "Li", "Li", "Li", "Li", "Li", "Li", "Li", "Li", "Li", "Li", "Li", "Li", "Li", "Li", "Li", "Li", "Li", "Li", "Li", "Li", "Li", "Li", "Li", "Li", "Li", "Li", "Li", "Li", "Li", "Li"], "positions_angstrom": [[-6.045, -10.47, 5.5], [-3.022, -10.47, 5.5], [-4.534, -7.853, 5.5], [-6.045, -5.235, 5.5], [-1.511, -7.853, 5.5], [-3.022, -5.235, 5.5], [-4.534, -2.617, 5.5], [-1.511, -2.617, 5.5], [-4.534, -13.088, 5.5], [-7.556, -13.088, 5.5], [-6.045, -8.725, 7.03], [-3.022, -8.725, 7.03], [-4.534, -6.108, 7.03], [-6.045, -3.49, 7.03], [-1.511, -6.108, 7.03], [-3.022, -3.49, 7.03], [-4.534, -0.872, 7.03], [-1.511, -0.872, 7.03], [-4.534, -11.343, 7.03], [-1.511, -11.343, 7.03], [-4.534, -9.598, 7.03], [-1.511, -9.598, 7.03], [-3.022, -6.98, 7.03], [-4.534, -4.363, 7.03], [-6.045, -6.98, 7.03], [-1.511, -4.363, 7.03], [-3.022, -1.745, 7.03], [-6.045, -1.745, 7.03], [-3.022, -12.215, 7.03], [-6.045, -12.215, 7.03], [-6.045, -10.47, 8.648], [-3.022, -10.47, 8.648], [-4.534, -7.853, 8.648], [-6.045, -5.235, 8.648], [-1.511, -7.853, 8.648], [-3.022, -5.235, 8.648], [-4.534, -2.618, 8.648], [-1.511, -2.618, 8.648], [-3.022, 0.0, 8.648], [0.0, 0.0, 8.648], [-6.044, -8.726, 10.262], [-3.021, -8.726, 10.261], [-4.533, -6.109, 10.261], [-6.044, -3.491, 10.259], [-1.51, -6.109, 10.261], [-3.022, -3.491, 10.259], [-4.533, -0.873, 10.258], [-1.51, -0.873, 10.258], [-4.533, -11.343, 10.26], [-1.51, -11.343, 10.26], [-4.533, -9.598, 10.261], [-1.51, -9.598, 10.26], [-3.022, -6.981, 10.261], [-4.533, -4.363, 10.259], [-6.044, -6.981, 10.261], [-1.511, -4.363, 10.259], [-3.022, -1.745, 10.258], [-6.044, -1.745, 10.258], [-3.022, -12.215, 10.258], [-6.044, -12.215, 10.258], [-6.042, -10.471, 11.892], [-3.021, -10.471, 11.891], [-4.533, -7.854, 11.894], [-6.044, -5.237, 11.891], [-1.509, -7.854, 11.895], [-3.022, -5.237, 11.892], [-4.533, -2.619, 11.887], [-1.51, -2.619, 11.887], [-3.021, -0.001, 11.888], [0.002, -0.001, 11.887], [-6.041, -8.726, 13.485], [-3.02, -8.726, 13.486], [-4.534, -6.108, 13.488], [-6.043, -3.49, 13.478], [-1.511, -6.108, 13.481], [-3.02, -3.489, 13.477], [-4.532, -0.874, 13.475], [-1.51, -0.873, 13.476], [-4.53, -11.344, 13.479], [-1.508, -11.346, 13.476], [-4.528, -9.6, 13.488], [-1.506, -9.6, 13.482], [-3.022, -6.982, 13.487], [-4.533, -4.363, 13.48], [-6.043, -6.981, 13.485], [-1.51, -4.361, 13.477], [-3.02, -1.745, 13.477], [-6.042, -1.747, 13.476], [-3.019, -12.218, 13.476], [-6.043, -12.218, 13.475], [-10.605, -13.077, 14.964], [-6.039, -10.479, 14.977], [-9.038, -10.493, 14.967], [-9.059, -15.686, 14.964], [-7.568, -13.11, 14.966], [-7.59, -18.303, 14.97], [-12.068, -15.715, 14.968], [-9.07, -20.941, 14.969], [-10.587, -18.316, 14.978], [-9.975, -10.221, 17.875], [-6.855, -9.091, 17.84], [-4.535, -7.848, 15.015], [-9.804, -13.57, 17.884], [-6.869, -12.069, 17.873], [-9.776, -16.717, 17.864], [-6.842, -15.234, 17.885], [-9.801, -19.689, 17.832], [-6.674, -18.559, 17.873], [-8.645, -11.493, 20.339], [-5.791, -10.039, 20.339], [-8.981, -8.584, 20.339], [-8.31, -14.401, 20.339], [-5.455, -12.947, 20.339], [-7.974, -17.31, 20.339], [-11.164, -15.856, 20.339], [-7.638, -20.218, 20.339], [-10.828, -18.764, 20.339], [-10.241, -10.766, 22.795], [-7.386, -9.312, 22.795], [-4.531, -7.857, 22.795], [-9.905, -13.674, 22.795], [-7.05, -12.22, 22.795], [-9.569, -16.583, 22.795], [-6.714, -15.128, 22.795], [-9.233, -19.491, 22.795], [-6.378, -18.037, 22.795]]}, "structure_relaxed_by_DFT": {"cell_angstrom": [[-6.045, 0.0, 0.0], [-1.511, -13.088, 0.0], [0.0, 0.0, 28.295]], "elements": ["Ti", "Ti", "Ti", "Ti", "Ti", "Ti", "Ti", "Ti", "Ti", "Ti", "B", "B", "B", "B", "B", "B", "B", "B", "B", "B", "B", "B", "B", "B", "B", "B", "B", "B", "B", "B", "Ti", "Ti", "Ti", "Ti", "Ti", "Ti", "Ti", "Ti", "Ti", "Ti", "B", "B", "B", "B", "B", "B", "B", "B", "B", "B", "B", "B", "B", "B", "B", "B", "B", "B", "B", "B", "Ti", "Ti", "Ti", "Ti", "Ti", "Ti", "Ti", "Ti", "Ti", "Ti", "B", "B", "B", "B", "B", "B", "B", "B", "B", "B", "B", "B", "B", "B", "B", "B", "B", "B", "B", "B", "Li", "Li", "Li", "Li", "Li", "Li", "Li", "Li", "Li", "Li", "Li", "Li", "Li", "Li", "Li", "Li", "Li", "Li", "Li", "Li", "Li", "Li", "Li", "Li", "Li", "Li", "Li", "Li", "Li", "Li", "Li", "Li", "Li", "Li", "Li", "Li"], "positions_angstrom": [[-6.045, -10.47, 5.5], [-3.022, -10.47, 5.5], [-4.534, -7.853, 5.5], [-6.045, -5.235, 5.5], [-1.511, -7.853, 5.5], [-3.022, -5.235, 5.5], [-4.534, -2.617, 5.5], [-1.511, -2.617, 5.5], [-4.534, -13.088, 5.5], [-7.556, -13.088, 5.5], [-6.045, -8.725, 7.03], [-3.022, -8.725, 7.03], [-4.534, -6.108, 7.03], [-6.045, -3.49, 7.03], [-1.511, -6.108, 7.03], [-3.022, -3.49, 7.03], [-4.534, -0.872, 7.03], [-1.511, -0.872, 7.03], [-4.534, -11.343, 7.03], [-1.511, -11.343, 7.03], [-4.534, -9.598, 7.03], [-1.511, -9.598, 7.03], [-3.022, -6.98, 7.03], [-4.534, -4.363, 7.03], [-6.045, -6.98, 7.03], [-1.511, -4.363, 7.03], [-3.022, -1.745, 7.03], [-6.045, -1.745, 7.03], [-3.022, -12.215, 7.03], [-6.045, -12.215, 7.03], [-6.045, -10.47, 8.648], [-3.022, -10.47, 8.648], [-4.534, -7.853, 8.648], [-6.045, -5.235, 8.648], [-1.511, -7.853, 8.648], [-3.022, -5.235, 8.648], [-4.534, -2.618, 8.648], [-1.511, -2.618, 8.648], [-3.022, 0.0, 8.648], [0.0, 0.0, 8.648], [-6.045, -8.726, 10.259], [-3.023, -8.726, 10.259], [-4.535, -6.109, 10.259], [-6.046, -3.491, 10.257], [-1.512, -6.109, 10.258], [-3.023, -3.491, 10.257], [-4.534, -0.873, 10.256], [-1.512, -0.873, 10.256], [-4.534, -11.343, 10.257], [-1.512, -11.343, 10.258], [-4.534, -9.598, 10.259], [-1.512, -9.598, 10.258], [-3.024, -6.981, 10.259], [-4.535, -4.364, 10.258], [-6.046, -6.981, 10.259], [-1.512, -4.364, 10.258], [-3.023, -1.746, 10.257], [-6.046, -1.746, 10.257], [-3.023, -12.216, 10.257], [-6.046, -12.216, 10.258], [-6.045, -10.47, 11.87], [-3.024, -10.471, 11.868], [-4.535, -7.854, 11.872], [-6.047, -5.236, 11.868], [-1.513, -7.854, 11.871], [-3.025, -5.237, 11.87], [-4.535, -2.618, 11.865], [-1.513, -2.618, 11.866], [-3.024, -0.001, 11.865], [-0.001, -0.001, 11.865], [-6.045, -8.726, 13.444], [-3.024, -8.727, 13.442], [-4.538, -6.108, 13.446], [-6.047, -3.49, 13.435], [-1.515, -6.108, 13.437], [-3.024, -3.49, 13.435], [-4.536, -0.874, 13.434], [-1.513, -0.873, 13.436], [-4.534, -11.345, 13.437], [-1.511, -11.346, 13.435], [-4.533, -9.599, 13.446], [-1.511, -9.6, 13.437], [-3.026, -6.981, 13.443], [-4.537, -4.363, 13.437], [-6.047, -6.98, 13.442], [-1.514, -4.361, 13.435], [-3.024, -1.745, 13.433], [-6.046, -1.746, 13.436], [-3.024, -12.218, 13.435], [-6.047, -12.218, 13.436], [-10.596, -13.082, 14.917], [-6.042, -10.484, 14.93], [-9.041, -10.485, 14.921], [-9.06, -15.693, 14.93], [-7.566, -13.102, 14.93], [-7.585, -18.311, 14.92], [-12.076, -15.712, 14.917], [-9.069, -20.942, 14.913], [-10.584, -18.312, 14.931], [-9.886, -10.126, 17.834], [-6.732, -9.027, 17.783], [-4.535, -7.854, 14.978], [-9.802, -13.503, 17.853], [-6.838, -12.074, 17.831], [-9.79, -16.727, 17.834], [-6.825, -15.297, 17.853], [-9.898, -19.769, 17.783], [-6.746, -18.677, 17.835], [-8.649, -11.491, 20.296], [-5.795, -10.036, 20.296], [-8.985, -8.582, 20.296], [-8.314, -14.399, 20.296], [-5.459, -12.945, 20.296], [-7.978, -17.308, 20.296], [-11.168, -15.853, 20.296], [-7.642, -20.216, 20.296], [-10.832, -18.762, 20.296], [-10.245, -10.764, 22.753], [-7.39, -9.309, 22.753], [-4.535, -7.855, 22.753], [-9.909, -13.672, 22.753], [-7.054, -12.218, 22.753], [-9.573, -16.58, 22.753], [-6.718, -15.126, 22.753], [-9.237, -19.489, 22.753], [-6.382, -18.035, 22.753]]}, "work_of_adhesion_is_capped": "The calculated work to part is larger than the metal's own work of cohesion, so the work of adhesion is the latter. The work to part is the interface's, and a margin of under about 0.1 J/m² doesn't settle which would break first.", "notes_on_the_results": {"warnings": ["The first layer's atoms have moved sideways against one another by 1.1 Å in rms, so that layer has turned or rearranged under the rest of the film, and the results are for that structure. In PET-MAD this placing takes 3.71 J/m² to part, against a median of 3.71 for all 16.", "Relaxed from where they part, the two sides would give 4.61 J/m². The work to part is less, since a side lies lower when it's relaxed as it was first made.", "In every placing that PET-MAD tried, some atom left its layer, so this interface is not abrupt."]}, "run_times": ["search of a film's placings with PET-MAD (126 atoms): 128 s on 16 vCPUs (Intel Xeon).", "r²SCAN+rVV10 relaxation of a slab, 5 runs (36 to 126 atoms): 35 to 210 s each on 16 vCPUs (AMD EPYC, Intel Xeon)."]}